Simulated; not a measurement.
{"series": "Co(Me-amd)2* → Co(Me-amd)* + Me-amd* (Me-amd is N,N'-dimethylacetamidinate, C4H9N2) on CoSi₂(111)", "what_changes": "the layer that covers the face", "about": "These values are gathered from the members' own records, and the series may have further members that aren't given here. A pair of members is compared in the methods that have both. The methods disagree on it if two put it in opposite orders, each by more than any stated margin, and it's otherwise too close to tell if one is within that margin. Signs are counted likewise. A percentage is null where the mean size is within the margin. Agreement between methods doesn't show that they're right.", "quantities": [{"quantity": "the top above the free molecule, in eV", "methods_and_checks": ["Plane-wave PAW DFT. rev-vdW-DF2 made the structures and vibrations, from starts that learned potentials proposed, and r²SCAN+rVV10, optB88-vdW and RPBE are single points on those structures. optB88-vdW is close kin to rev-vdW-DF2, so their agreement shows little. RPBE has no dispersion, so it binds large fragments too weakly, to the slab and to each other. A star marks what is adsorbed. Energies are electronic, with no zero-point energy unless they say so. PET-MAD ran with D3 dispersion. A covered cell keeps its whole layer, and no barrier to getting through that is counted. Against 15 barriers of small molecules on Ru, Rh, Ir and NiAl, derived from measurements (three are those of functionals that match molecular beams, one of them RPBE), the mean absolute error was 0.41 eV (46% of the mean size) in rev-vdW-DF2, 0.50 (55%) in r²SCAN+rVV10, 0.35 (39%) in optB88-vdW and 0.16 (18%) in RPBE. On average rev-vdW-DF2 put the 7 from the gas 0.56 eV (77%) too low, the 5 splittings on the surface 0.29 eV (31%) too low and the 3 recombinations 0.28 eV (22%) too high. In rev-vdW-DF2, 29 differences between them of over 0.2 eV (0.87 on average) were 58% off, and 86% had the right sign. So rev-vdW-DF2 missed our pass mark (0.2 eV and 25%, with differences under 50% off and 85% right in sign). RPBE met it. Trends between faces are barely tested. No measured case had a halogen, a precursor or a large ligand, or was on Mo or a silicide. That check is of clean faces. Among spectators only two values were checked, water's binding among O on Ru and CO's barrier to burning among O on Rh (with 0.44 of a layer, against the measured 0.5), and the mean absolute error was 0.18 eV (20% of the mean size) in rev-vdW-DF2, 0.33 (37%) in r²SCAN+rVV10, 0.18 (21%) in optB88-vdW and 0.27 (30%) in RPBE. These are too few for a pass."], "members": [{"member": "Me-amd*, 3 in the cell, or 2.0 a nm² (Me-amd is N,N'-dimethylacetamidinate, C4H9N2)", "note": "In DFT a rough band between a minimum of the reactants and one of the products showed no saddle above both, so the top is the highest minimum on it. Its own record lists doubts. ", "rev-vdW-DF2": -2.38, "r²SCAN+rVV10": -2.17, "optB88-vdW": -2.64, "RPBE": 1.07}, {"member": "N(CH3)2*, 4 in the cell, or 2.7 a nm²", "note": "On the lowest proposed path DFT found no saddle, and its start relaxed straight to the products. Its own record lists doubts.", "rev-vdW-DF2": -3.28, "r²SCAN+rVV10": -3.27, "optB88-vdW": -3.43, "RPBE": 0.41}, {"member": "CH3*, 8 in the cell, or 5.4 a nm²", "note": "Its own record lists doubts.", "rev-vdW-DF2": -2.6, "r²SCAN+rVV10": -2.69, "optB88-vdW": -2.8, "RPBE": 1.0}, {"member": "Co*, 9 in the cell, or 6.1 a nm²", "note": "The reactants are still whole on both sides of this saddle, so it only changes how they're bound. Its own record lists doubts.", "rev-vdW-DF2": -3.29, "r²SCAN+rVV10": -3.67, "optB88-vdW": -3.27, "RPBE": -0.48}, {"member": "Cl*, 12 in the cell, or 8.1 a nm²", "note": "On the lowest proposed path DFT couldn't converge this step's saddle, so the barrier is only an estimate, which may be too high or too low. Its own record lists doubts. ", "rev-vdW-DF2": 1.26, "r²SCAN+rVV10": 1.03, "optB88-vdW": 0.94, "RPBE": 4.12}, {"member": "H*, 12 in the cell, or 8.1 a nm²", "note": "Its own record lists doubts. ", "rev-vdW-DF2": -3.79, "r²SCAN+rVV10": -3.7, "optB88-vdW": -3.93, "RPBE": -1.21}, {"member": "Si*, 24 in the cell, or 16.1 a nm²", "note": "Its own record lists doubts.", "rev-vdW-DF2": -3.15, "r²SCAN+rVV10": -3.11, "optB88-vdW": -3.2, "RPBE": -1.01}], "agreement": {"margin": 0.05, "all methods but RPBE": {"on_each_member's_sign": {"agree": 7, "disagree": 0}, "on_each_pair's_order": {"agree": 19, "disagree": 1, "too_close_to_tell": 1}}, "all methods": {"on_each_member's_sign": {"agree": 4, "disagree": 3}, "on_each_pair's_order": {"agree": 17, "disagree": 3, "too_close_to_tell": 1}}, "r²SCAN+rVV10 against rev-vdW-DF2": {"on_each_member's_sign": {"agree": 7, "disagree": 0}, "on_each_pair's_order": {"agree": 19, "disagree": 0, "too_close_to_tell": 2}, "mean_difference": -0.05, "mean_absolute_difference_as_percent_of_the_mean_size": 5.3, "mean_absolute_difference_in_changes_between_members_as_percent_of_their_mean_size": 14.4}, "optB88-vdW against rev-vdW-DF2": {"on_each_member's_sign": {"agree": 7, "disagree": 0}, "on_each_pair's_order": {"agree": 20, "disagree": 0, "too_close_to_tell": 1}, "mean_difference": -0.157, "mean_absolute_difference_as_percent_of_the_mean_size": 5.8, "mean_absolute_difference_in_changes_between_members_as_percent_of_their_mean_size": 8.5}, "RPBE against rev-vdW-DF2": {"on_each_member's_sign": {"agree": 4, "disagree": 3}, "on_each_pair's_order": {"agree": 18, "disagree": 2, "too_close_to_tell": 1}, "mean_difference": 3.02, "mean_absolute_difference_as_percent_of_the_mean_size": 107.0, "mean_absolute_difference_in_changes_between_members_as_percent_of_their_mean_size": 41.5}}}]}